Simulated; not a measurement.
{"formula": "LiPb2InBr6", "space_group": "R3", "property": "band gap", "method": {"name": "HSE06, without phonons or spin–orbit coupling, but for the values that name the coupling", "program": "dft", "known_error": "In our tests on 56 compounds of Tl, Pb or Bi, HSE06 without spin–orbit coupling missed the measured gap by 0.5 eV on average, and was usually too wide."}, "notes": ["The change that spin–orbit coupling makes to the gap is from HSE06 made self-consistent with it.", "If this is a halide perovskite, its gap with the coupling is far too narrow: in our tests by 0.5 eV with germanium, and in static cubic cells by 1.1 to 2.1 with tin and 1.5 with lead.", "Coordinates of k are in the reciprocal axes of the conventional cell."], "structure": {"cell": {"a": 7.477, "c": 20.636}, "sites": [["Li", "3a", 0, 0, 0], ["Pb", "3a", 0, 0, 0.1912], ["Pb", "3a", 0, 0, 0.6763], ["In", "3a", 0, 0, 0.4855], ["Br", "9b", 0.0256, 0.3551, 0.5951], ["Br", "9b", 0.0553, 0.693, 0.7524]], "relaxed_in": "r²SCAN+rVV10", "starting_structure": "a calculated one from the Alexandria database"}, "values": {"band_gap_eV": 2.92, "gap_type": "indirect", "valence_top_at": "zone-boundary point k = (0, 0, 1.5)", "conduction_bottom_at": "Γ", "least_direct_gap_eV": 3.15, "least_direct_gap_at": "Γ", "band_gap_with_spin_orbit_eV": 2.08, "least_direct_gap_with_spin_orbit_eV": 2.27}, "ground_state": {"method": "r²SCAN+rVV10", "program": "dft", "energy_above_hull_meV_per_atom": 72, "band_gap_eV": 2.51, "band_gap_with_spin_orbit_eV": 1.68, "magnetic_order": "none"}, "run_times": {"this_property": ["HSE06 single point with band energies, 2 runs (10 atoms): 13 s (16 k-points, bands at 3 k-points) and 22 s (3×3×3 k-mesh, bands at 5 k-points) on 16 vCPUs (Intel Xeon).", "HSE06+SOC single point with band energies (10 atoms, 16 k-points, bands at 3 k-points): 3.6 min on 16 vCPUs (Intel Xeon).", "Together these used 67 vCPU-minutes."]}}